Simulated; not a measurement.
{"film": "MoSi2", "face": "tetragonal MoSi₂(110)", "precursor": "Mo(C6H6)2", "co_reactants": ["SiH3CH3"], "abbreviations": {"C6H6": "benzene, C6H6"}, "about": "A calculated cycle of thermal atomic layer deposition (ALD), in growth on one face of the film itself, so it says nothing of nucleation on another material. Its values are calculated, and use a measurement only where they say so. The precursor and the process may never have been tried, and volatility wasn't calculated. * marks an adsorbed species, (g) a gas and (s) a solid. Formulas show which atoms are joined, and no multiple bonds.", "caveat": "In rev-vdW-DF2's tests of this slab with Cl, CO and an adatom, a finer k-mesh than the energies' moved an energy of adsorption by up to 0.005 eV (0.2%), a wider cell (where the site was the same) by 0.007 eV (0.3%), and more held layers by 0.04 eV (2.1%), where the percentages are of those energies' mean size. The film is taken to be this form of the crystal, though it may grow in another, or be amorphous.", "series": ["Thermal ALD on tetragonal MoSi₂(110) with SiH3CH3, in which the metal's precursor changes", "Thermal ALD on tetragonal MoSi₂(110) from Mo(C6H6)2, in which the co-reactant changes", "Thermal ALD from Mo(C6H6)2 and SiH3CH3, in which the film or its face changes"], "conditions": "Mo(C6H6)2 at 10 Pa for 2 s, then SiH3CH3 at 100 Pa for 10 s, each followed by 5 s in vacuum.", "method": {"slab": "The slab was cut from the crystal at rev-vdW-DF2's lattice (a = 3.215, c = 7.867 Å), and is 6.8 Å thick, with its lowest 50% of atoms held and Mo and Si outermost. In rev-vdW-DF2 its surface energy is 8% above that of the lowest face that was tried, (112), at chemical potentials midway between those of the film's equilibria with its two neighbouring solids.", "dft": "Plane-wave PAW DFT in our DFT code. Each adsorbed fragment and each step was calculated alone on a slab about 11 to 14 Å wide. Learned potentials proposed poses and paths, and rev-vdW-DF2 gave the structures and the adsorbates' harmonic vibrations. r²SCAN+rVV10, optB88-vdW and RPBE are single points on those. optB88-vdW is close kin to rev-vdW-DF2, so their agreement shows little. RPBE has no dispersion, and can leave a molecule unbound on those structures, which acts as a false barrier to its landing, so its kinetics means little for bulky precursors.", "network": "The steps were listed by rule: the loss of each ligand, the scissions of small fragments, chosen transfers of H and of ligands, and the ways to volatile products. A step outside that list may be faster. A metal complex or silane that any of our cycles doses is taken only in the pose in which it lands, even where a step makes it on the face. Some have a form that is lower by 0.2 to about 2 eV, so such a step can be far too slow. A larger ligand breaks down only by the one or two routes that a rough search with the learned potential PET-MAD found easiest, and takes H in one order. That choice matters: for one Ru precursor, adding other cycles' carbon fragments cut the growth 7 to 600 times, and the precursor's own deposition thousands of times.", "rates": "Harmonic transition-state theory, on the adsorbates' own modes less a saddle's lowest, with those under 50 cm⁻¹ raised to that, and ideal gases with their full entropy. There's no tunnelling, and equivalent paths count once. Diffusion and a molecule's landing in its adsorbed state are assumed to have no barrier. An atom joins or leaves a solid, with no barrier, as a bare adatom. On a flat face a lone one usually lies well above the solid, so the last ligand may leave more easily at a real step or island. A metal atom can also do so with one of the face's O, as at a kink, and in a further run with one halogen. Either can give etching, which may or may not be real. Where DFT's layers of a compound film's own elements, or of Al or Zn, gather into islands, atoms also pass straight between those and the solids, which can speed etching as well as growth, though a step's values are a lone adatom's. Other atoms first have to leave theirs.", "simulation": "Our own mean-field rate equations, with 15 sites a nm² and nothing fitted to measurements, ran from the clean face for up to 100 cycles. Residues can go on building up for thousands, so even a growth that isn't marked as still changing may later fall, or stop. By-products never return, one with a metal, Si or B but no C or H leaves no faster than its vapour pressure in that functional allows (where it isn't also a reactant, and the calculated solids and 100 Pa of O2 can make it up; RPBE's is often many powers of ten above the others', and can give false etching), and the face keeps its structure. In a cycle, residues stay on top and block the face, and a solid that their chemical potentials favour is only noted. The precursor was also run by itself, on the steps that all its cycles on this face share, and once more with its metal's carbides, nitrides, oxides and phosphides free to grow and one atomic layer of the film within reach. Any carbon of its own can also become graphite, with no barrier, in a third such run, and in no other. In those three its own O, and its N except on a nitride, are crowded as its other fragments are. No other solid has a surface of its own, so the model can miss the growth of an oxide that ends a real window. The cycles ended sooner only where they repeated exactly, or were very slow to integrate. Any others are marked as still changing if their deposit varied by over 5% plus 0.005 atoms a nm² in the last 30, unless they swing. A swing's mean can depend on the time steps. The metal and each calculated compound of the film's two elements can grow, with no barrier to nucleation or to mixing, though a bare metal atom reaches a compound only through its pure solid, and one atomic layer of the earlier film can react in each cycle, or in the whole of a reactant's run by itself. Many windows rest on that depth. Si or B that nothing takes up stays adsorbed, so its dose limits itself by assumption. Bare foreign adatoms that are under 1e-20 a site name no solid, unless the face also holds islands of them, or bare carbon chains.", "crowding": "A fragment's binding weakens as in DFT's layers of it, or of one with the same two or more atoms other than H, and steeply beyond the densest, which a small cell can make too sharp for a large ligand. Any other, and NH3, is raised by the layer's spreading pressure times its van der Waals footprint, and if it's volatile by at most its binding. Any attraction in DFT's layers is left out, unless single atoms gather into islands. A gas with a calculated vapour pressure counts as volatile above 1e-4 Pa, a sharp switch that can itself start or stop the growth. Only this cycle's own layers lend their curves, so another cycle on this face may crowd the same fragment differently. A molecule that may lie on top of the layer takes almost no room, so one that evaporates slowly can pile up past a layer. A metal complex's saddle is raised as its reactants are, and any other by the mean of its two sides. There are no hydrogen bonds between unlike species, so NH3 and H2O are hindered too much. In 5678 of our rev-vdW-DF2 calculations of a fragment or a saddle in a layer of another, made after this rule was chosen, the mean rise was 0.52 eV, and 0.80 eV by this rule, whose mean error was 0.50 eV (77% of the rises' mean size). 40% of those layers were of O, CO, Cl or F, and 75% on pure metals. A full layer can jam, since a step's products need their whole size in it, which can give a false lack of growth. Growth can be very sensitive to those sizes: making one residue 7% smaller cut one cycle's a hundredfold, and giving fragments that differ only in H their own sizes, in place of one, moved some onsets by over 200 K, in several functionals alike. The model also assumes that H crowds only H, that bare metal atoms crowd only each other, that a co-reactant's own O, N, halogen, Si, B, Al or Zn species crowd only each other (but for O beside a halide or oxide precursor), and that all the rest crowd each other. In DFT's layers those groups do crowd each other. The assumption stands in for a real layer's defects and for reactions on top of it, so the groups' amounts can add up to more than a real face holds. One further run has a single group. Where a layer was calculated in two cells, and its lone fragment binds more strongly in the wider one than in the narrower, that gain is left out, as is any smaller repulsion."}, "checks_against_measurements": ["This model missed our pass mark against published processes (70% of each outcome right, and temperatures within 50 K, better than guessing their median and 75% in order). So did an earlier version, whose cases guided its changes. It ran at its own doses, on flat faces, and is fitted to no case, but wasn't built blind to any. Growth counted, self-limited or not, at any temperature that the paper tried, unless one foreign solid stayed favoured. The figures are rev-vdW-DF2's. Its new cases are too few for a pass. Of 6 processes that grew the metal, it grew it in 3, but all of those are just old cases with one more dose. In 6 that grew an oxide or a nitride, it grew no metal, but nothing else either. For 7 precursors, its temperatures of decomposition were a mean 219 K from the published ones (42% of the absolute temperature; +162 K with its sign), or 120 K (23%; +40 K) if their carbon can become graphite, against 85 K for guessing their median. Many of the published ones are only upper bounds, and one is disputed. On the old cases, which are no test of the changes, it grew the metal in 19 of the 24 that did (RPBE in 4, and rev-vdW-DF2 in 2 if every adsorbate crowds every other), and wrongly in 3 of the 11 that didn't. It was off by 78 K (16%; +58 K) in 18 lowest reported temperatures of growth, against 47 K for guessing, and by 267 K (50%; +255 K) in 8 of decomposition, or 126 K (24%; +37 K) with graphite, against 86 K. Temperatures outside 50 to 650 °C count as those ends, and without graphite 9 of the 15 precursors didn't decompose below 650 °C. Most of the processes that grew the metal burn the ligands of Ru, Rh or Ir, and none confirms the model's growth from a chloride, or of a silicide or an aluminide.", "The model also missed our pass mark on published processes for Co, Cu, Ni, Pt, W and four nitrides, with no silicide or aluminide among them. They were listed beforehand, but the model was then changed after runs on closely related cycles, and a few weren't calculated. In rev-vdW-DF2 it grew the metal in 13 of 15 that did (7 if every adsorbate crowds every other, and 4 in RPBE), though two of those were only a Cu precursor's own decomposition. The count stayed at 13 until more of nitrogen's steps were added, which made it 14, but that came after these results had been seen, so the gain is no test. It grew the metal in just 2 of 12 more that had been set aside as poorer tests. It grew a conducting nitride in 2 of 10 that did, and only from 450 °C. Of 28 that gave an oxide, another nitride or nothing, it wrongly grew the conductor in 11 (4 with that crowding), and nothing in 14. With O₂ or O₃ as the only co-reactant, all 12 processes of Co, Cu, Ni and W really gave oxides, but it gave the metal in 7. It was off by a mean 122 K (23% of the absolute temperature; +89 K with its sign) in 11 lowest reported temperatures of growth, most of all on the nitrides, against 79 K for guessing their median. In 11 temperatures of decomposition, many only bounds and none on Cu or Ni, it was off by 264 K (51%; +264 K), or 135 K (26%; +84 K) with graphite, against 66 K. Those figures count as 650 °C the 2 that didn't grow below that, and the 7 that didn't decompose (1 with graphite).", "Against the tabulated enthalpies of 26 whole reactions of 12 precursors (halides, carbonyls and RuO₄), for each molecule of precursor, the mean absolute error was 1.57 eV (47% of the mean size) in rev-vdW-DF2, 1.59 (47%) in r²SCAN+rVV10, 1.94 (57%) in optB88-vdW and 1.76 (52%) in RPBE. Every one was too far uphill in every method, so the methods' spread doesn't show this error. VASP repeated three of them in all but RPBE, and was a further 0.05 to 0.36 eV uphill (2% to 13% of the error). In rev-vdW-DF2, 93 differences between them of over 0.3 eV (5.1 on average) were 15% off, and 95% had the right sign. So rev-vdW-DF2 missed our pass mark (0.5 eV and 15%). For 3 that burn two precursors' ligands, the mean absolute error was 5.53 eV (8.9% of the mean size) in rev-vdW-DF2, 4.46 (7.1%) in r²SCAN+rVV10, 5.67 (9.1%) in optB88-vdW and 4.88 (7.8%) in RPBE. So rev-vdW-DF2 missed our pass mark (the same).", "Against 15 barriers of small molecules on Ru, Rh, Ir and NiAl, derived from measurements (three are those of functionals that match molecular beams, one of them RPBE), the mean absolute error was 0.41 eV (46% of the mean size) in rev-vdW-DF2, 0.50 (55%) in r²SCAN+rVV10, 0.35 (39%) in optB88-vdW and 0.16 (18%) in RPBE. On average rev-vdW-DF2 put the 7 from the gas 0.56 eV (77%) too low, the 5 splittings on the surface 0.29 eV (31%) too low and the 3 recombinations 0.28 eV (22%) too high. In rev-vdW-DF2, 29 differences between them of over 0.2 eV (0.87 on average) were 58% off, and 86% had the right sign. So rev-vdW-DF2 missed our pass mark (0.2 eV and 25%, with differences under 50% off and 85% right in sign). RPBE met it. Trends between faces are barely tested. No measured case had a halogen, a precursor or a large ligand, or was on Mo or a silicide.", "Against 9 binding energies of H, O and small molecules on Ru, Rh and Ir, derived from measurements, the mean absolute error was 0.33 eV (29% of the mean size) in rev-vdW-DF2, 0.49 (43%) in r²SCAN+rVV10, 0.33 (29%) in optB88-vdW and 0.29 (25%) in RPBE. In rev-vdW-DF2, all of them were too strong. RPBE's error is mostly that of NH₃ and two alkanes, which it binds too weakly or not at all. In rev-vdW-DF2, 7 differences between them of over 0.2 eV (0.61 on average) were 25% off, and 100% had the right sign. So rev-vdW-DF2 missed our pass mark (0.2 eV and 25%, with differences under 50% off and 85% right in sign). Trends between faces are barely tested. No measured case had a halogen, a precursor or a large ligand, or was on Mo or a compound."], "this_network": {"fragments": 68, "steps": {"with a saddle": 82, "with no saddle on their lowest proposed path": 1, "with an estimated top": 1}, "layers": 11}, "how_steps_are_given": "Each functional's list is the reaction energy and the barrier (electronic, in eV), and log10 of the rate constant per second at 200, 300 and 400 °C. All are for the bare face, and count from reactants that lie apart, so crowding changes them. A rate is the constant times each reactant's coverage, and a landing's is for one site at its dose's pressure. The bonds and the prefactor are rev-vdW-DF2's, and the prefactor goes with the electronic barrier at 300 °C. The lists of fastest steps rank only scissions, chosen transfers and desorption, and not additions or most other reverse steps, which may be faster.", "cycle": {"simulation": "rev-vdW-DF2's at 400 °C", "outcome": "no growth of MoSi2, with solid C favoured", "route": "A closed route for one unit of film, which doesn't run at any useful rate. It's pieced together from the commonest steps in any of that simulation's cycles, with a preference for taking up a co-reactant and for ordinary by-products.", "net": {"reaction": "Mo(C6H6)2(g) + 2 SiH3CH3(g) → MoSi2(s) + 2 C6H6(g) + C2H4(g) + 4 H2(g)", "electronic energy, and free energy at 200, 300 and 400 °C with each gas at 1 bar, in eV": {"rev-vdW-DF2": [-1.42, -3.93, -4.39, -4.85], "r²SCAN+rVV10": [-1.2, -3.71, -4.16, -4.63], "optB88-vdW": [-1.12, -3.63, -4.09, -4.55], "RPBE": [-1.45, -3.96, -4.42, -4.88]}, "agreement": "The functionals agree on the sign at 300 °C, where they differ by up to 0.33 eV, or 8% of its mean size.", "by_other_methods": {"about": "Enthalpy at 298 K, partly from measurement. The gases and the solid's free atoms are in each method, in Gaussians, with rev-vdW-DF2's vibrations. The atoms condense by their elements' measured enthalpies of sublimation (CRC Handbook, 2000), and a compound forms from its elements in rev-vdW-DF2. It has no spin–orbit coupling, whose lowering of a heavy atom would put deposition further downhill. No rate or simulation uses it. Against the tabulated enthalpies of 12 reductions of gaseous halides and oxides by H₂, the mean absolute error was 0.46 eV (20% of the mean size) in ωB97M-V, 0.55 (23%) in ωB97M(2) and 0.35 (15%) in CCSD(T). So ωB97M-V missed our pass mark (0.5 eV and 15%). On the 26 reactions by which the slabs' methods were checked, the mean absolute error was 0.72 eV (21% of the mean size) in ωB97M-V, 0.85 (25%) in ωB97M(2) and 0.32 (9.4%) in CCSD(T). On the 3 that burn ligands, the mean absolute error was 1.68 eV (2.7% of the mean size) in ωB97M-V, 1.68 (2.7%) in ωB97M(2) and 0.32 (2.1%) in CCSD(T) (on the 1 that gave a value). No scored case had Rh or Ir.", "enthalpy_at_25_°C_eV": {"CCSD(T)": -1.91, "ωB97M-V": -2.06, "ωB97M(2)": -1.26}}}, "doses": [{"dose": "Mo(C6H6)2", "sum": "Mo(C6H6)2(g) + 2 Si* → MoSi2(s) + 2 cyclo[CCCHCHCHCH]* + 2 H2(g)", "steps": [{"step": "Mo(C6H6)2(g) → Mo(C6H6)2*", "rev-vdW-DF2": [-0.92, 0.0, 3.7, 3.7, 3.6], "r²SCAN+rVV10": [-0.98, 0.0, 3.7, 3.7, 3.6], "optB88-vdW": [-0.99, 0.0, 3.7, 3.7, 3.6], "RPBE": [0.3, 0.3, -3.5, -2.7, -2.1]}, {"step": "Mo(C6H6)2* → Mo(cyclo[CCHCHCHCHCH])(C6H6)* + H*", "rev-vdW-DF2": [-1.82, 0.39, 9.9, 10.4, 10.7], "r²SCAN+rVV10": [-1.85, 0.45, 9.3, 9.9, 10.3], "optB88-vdW": [-1.84, 0.45, 9.4, 9.9, 10.3], "RPBE": [-1.15, 0.61, 7.6, 8.5, 9.1], "bonds_at_the_saddle": "C–H 1.61 Å", "log10_prefactor": 13.8}, {"step": "Mo(cyclo[CCHCHCHCHCH])(C6H6)* → Mo(C6H6)* + cyclo[CCHCHCHCHCH]*", "rev-vdW-DF2": [0.03, 0.77, 4.7, 6.1, 7.2], "r²SCAN+rVV10": [-0.02, 0.81, 4.3, 5.8, 6.9], "optB88-vdW": [0.16, 0.73, 5.2, 6.5, 7.5], "RPBE": [0.25, 0.69, 5.6, 6.9, 7.8], "bonds_at_the_saddle": "Mo–C 2.99 Å", "log10_prefactor": 13.0}, {"step": "Mo(C6H6)* → Mo(cyclo[CCHCHCHCHCH])* + H*", "rev-vdW-DF2": [0.5, 1.02, 2.9, 4.5, 5.7], "r²SCAN+rVV10": [0.57, 1.11, 2.0, 3.8, 5.0], "optB88-vdW": [0.53, 1.13, 1.7, 3.5, 4.9], "RPBE": [0.75, 1.29, 0.0, 2.2, 3.7], "bonds_at_the_saddle": "C–H 1.71 Å", "log10_prefactor": 13.5}, {"step": "Mo(cyclo[CCHCHCHCHCH])* → Mo* + cyclo[CCHCHCHCHCH]*", "note": "Its top is the highest of several saddles.", "rev-vdW-DF2": [1.34, 1.42, -1.6, 0.9, 2.7], "r²SCAN+rVV10": [1.48, 1.59, -3.4, -0.6, 1.4], "optB88-vdW": [1.34, 1.44, -1.7, 0.8, 2.6], "RPBE": [1.63, 1.81, -5.7, -2.5, -0.2], "bonds_at_the_saddle": "Mo–C 3.11 Å", "log10_prefactor": 13.4}, {"step": "cyclo[CCHCHCHCHCH]* → cyclo[CCCHCHCHCH]* + H*", "times": "2", "rev-vdW-DF2": [-0.2, 0.34, 10.5, 11.0, 11.4], "r²SCAN+rVV10": [-0.21, 0.36, 10.3, 10.8, 11.2], "optB88-vdW": [-0.32, 0.33, 10.7, 11.2, 11.5], "RPBE": [-0.47, 0.26, 11.4, 11.7, 12.0], "bonds_at_the_saddle": "C–H 1.66 Å", "log10_prefactor": 14.0}, {"step": "2 H* → H2*", "times": "2", "rev-vdW-DF2": [-0.14, 0.15, 11.0, 11.3, 11.5], "r²SCAN+rVV10": [-0.21, 0.1, 11.5, 11.7, 11.8], "optB88-vdW": [-0.1, 0.22, 10.3, 10.7, 11.0], "RPBE": [-0.2, 0.11, 11.4, 11.6, 11.8], "bonds_at_the_saddle": "H–H 1.38 Å", "log10_prefactor": 12.6}, {"step": "H2* → H2(g)", "times": "2", "rev-vdW-DF2": [0.61, 0.61, 8.6, 9.6, 10.3], "r²SCAN+rVV10": [0.69, 0.69, 7.7, 8.9, 9.7], "optB88-vdW": [0.55, 0.55, 9.3, 10.1, 10.7], "RPBE": [0.38, 0.38, 11.1, 11.6, 12.0], "log10_prefactor": 15.0}, {"step": "Mo* → Mo(s)", "reaction_energy_eV": {"rev-vdW-DF2": -1.89, "r²SCAN+rVV10": -2.04, "optB88-vdW": -1.8, "RPBE": -1.8}}, {"step": "3 Mo(s) + Si* → Mo3Si(s)", "times": "1/3", "reaction_energy_eV": {"rev-vdW-DF2": -0.9, "r²SCAN+rVV10": -1.05, "optB88-vdW": -0.75, "RPBE": -0.99}}, {"step": "5/4 Mo3Si(s) + Si* → 3/4 Mo5Si3(s)", "times": "4/15", "reaction_energy_eV": {"rev-vdW-DF2": -0.4, "r²SCAN+rVV10": -0.45, "optB88-vdW": -0.32, "RPBE": -0.5}}, {"step": "1/7 Mo5Si3(s) + Si* → 5/7 MoSi2(s)", "times": "7/5", "reaction_energy_eV": {"rev-vdW-DF2": -0.23, "r²SCAN+rVV10": -0.28, "optB88-vdW": -0.11, "RPBE": -0.3}}]}, {"dose": "SiH3CH3", "sum": "2 cyclo[CCCHCHCHCH]* + 2 SiH3CH3(g) → 2 C6H6(g) + C2H4(g) + 2 H2(g) + 2 Si*", "steps": [{"step": "SiH3CH3(g) → SiH3CH3*", "times": "2", "rev-vdW-DF2": [-1.36, 0.0, 5.1, 5.0, 5.0], "r²SCAN+rVV10": [-1.48, 0.0, 5.1, 5.0, 5.0], "optB88-vdW": [-1.22, 0.0, 5.1, 5.0, 5.0], "RPBE": [-0.53, 0.0, 5.1, 5.0, 5.0]}, {"step": "SiH3CH3* → SiH2CH3* + H*", "times": "2", "rev-vdW-DF2": [0.03, 0.03, 12.7, 12.7, 12.8], "r²SCAN+rVV10": [0.13, 0.13, 11.6, 12.0, 12.3], "optB88-vdW": [-0.03, 0.01, 12.7, 12.7, 12.8], "RPBE": [-0.01, 0.02, 12.6, 12.7, 12.7], "bonds_at_the_saddle": "Si–H 2.31 Å", "log10_prefactor": 13.0}, {"step": "SiH2CH3* → SiHCH3* + H*", "times": "2", "rev-vdW-DF2": [-0.3, 0.24, 11.0, 11.4, 11.6], "r²SCAN+rVV10": [-0.38, 0.2, 11.4, 11.7, 11.9], "optB88-vdW": [-0.24, 0.28, 10.5, 11.0, 11.3], "RPBE": [-0.26, 0.29, 10.5, 10.9, 11.3], "bonds_at_the_saddle": "Si–H 2.77 Å", "log10_prefactor": 13.5}, {"step": "SiHCH3* → SiCH3* + H*", "times": "2", "note": "Its lowest proposed path had no saddle. Any further barrier is the height of a pose on that path over the lowest one.", "rev-vdW-DF2": [0.13, 0.13, 13.0, 13.1, 13.1], "r²SCAN+rVV10": [0.18, 0.18, 12.5, 12.9, 13.1], "optB88-vdW": [0.12, 0.12, 13.0, 13.1, 13.1], "RPBE": [0.14, 0.14, 12.9, 13.1, 13.1], "log10_prefactor": 14.3}, {"step": "SiCH3* → CH3* + Si*", "times": "2", "rev-vdW-DF2": [0.42, 1.05, 1.3, 3.2, 4.5], "r²SCAN+rVV10": [0.52, 1.22, -0.6, 1.7, 3.2], "optB88-vdW": [0.42, 1.06, 1.2, 3.1, 4.5], "RPBE": [0.72, 1.28, -1.1, 1.2, 2.8], "bonds_at_the_saddle": "C–Si 2.33 Å", "log10_prefactor": 12.4}, {"step": "CH3* → CH2* + H*", "times": "2", "rev-vdW-DF2": [-0.06, 0.48, 9.0, 9.7, 10.2], "r²SCAN+rVV10": [-0.09, 0.56, 8.1, 9.0, 9.6], "optB88-vdW": [-0.01, 0.51, 8.7, 9.5, 10.0], "RPBE": [0.07, 0.54, 8.3, 9.2, 9.8], "bonds_at_the_saddle": "C–H 1.72 Å", "log10_prefactor": 13.9}, {"step": "cyclo[CCCHCHCHCH]* + H* → cyclo[CCHCHCHCHCH]*", "times": "2", "rev-vdW-DF2": [0.2, 0.54, 6.9, 7.9, 8.6], "r²SCAN+rVV10": [0.21, 0.57, 6.6, 7.6, 8.4], "optB88-vdW": [0.32, 0.64, 5.8, 7.0, 7.8], "RPBE": [0.47, 0.73, 4.8, 6.2, 7.1], "bonds_at_the_saddle": "C–H 1.66 Å", "log10_prefactor": 12.6}, {"step": "cyclo[CCHCHCHCHCH]* + H* → C6H6*", "times": "2", "rev-vdW-DF2": [-0.12, 0.6, 5.9, 7.1, 7.9], "r²SCAN+rVV10": [-0.13, 0.68, 5.1, 6.4, 7.3], "optB88-vdW": [-0.31, 0.61, 5.8, 7.0, 7.8], "RPBE": [-0.61, 0.61, 5.8, 7.0, 7.8], "bonds_at_the_saddle": "C–H 1.78 Å", "log10_prefactor": 12.4}, {"step": "C6H6* → C6H6(g)", "times": "2", "rev-vdW-DF2": [0.77, 0.77, 7.8, 9.1, 9.9], "r²SCAN+rVV10": [0.81, 0.81, 7.4, 8.7, 9.6], "optB88-vdW": [0.82, 0.82, 7.3, 8.6, 9.6], "RPBE": [-0.3, 0.0, 13.0, 13.1, 13.1], "log10_prefactor": 15.9}, {"step": "2 CH2* → C2H4*", "rev-vdW-DF2": [-0.04, 1.45, -2.7, 0.2, 2.2], "r²SCAN+rVV10": [-0.01, 1.68, -5.2, -1.9, 0.5], "optB88-vdW": [-0.06, 1.39, -2.0, 0.7, 2.7], "RPBE": [-0.04, 1.38, -1.9, 0.8, 2.7], "bonds_at_the_saddle": "C–C 2.26 Å", "log10_prefactor": 12.9}, {"step": "C2H4* → C2H4(g)", "rev-vdW-DF2": [1.25, 1.25, 4.3, 6.6, 8.2], "r²SCAN+rVV10": [1.44, 1.44, 2.3, 4.9, 6.8], "optB88-vdW": [1.14, 1.14, 5.4, 7.5, 9.0], "RPBE": [0.36, 0.36, 13.0, 13.1, 13.1], "log10_prefactor": 17.6}, {"step": "2 H* → H2*", "times": "2", "values": "as above"}, {"step": "H2* → H2(g)", "times": "2", "values": "as above"}]}]}, "competing_reactions": {"fastest_steps_of_each_reactant_and_ligand": {"Mo(C6H6)2*": [{"step": "Mo(C6H6)2* → Mo(cyclo[CCHCHCHCHCH])(C6H6)* + H*", "values": "as above"}, {"step": "Mo(C6H6)2* → Mo(C6H6)2(g)", "rev-vdW-DF2": [0.92, 0.92, 7.2, 8.7, 9.7], "r²SCAN+rVV10": [0.98, 0.98, 6.6, 8.2, 9.3], "optB88-vdW": [0.99, 0.99, 6.4, 8.1, 9.2], "RPBE": [-0.3, 0.0, 13.0, 13.1, 13.1], "log10_prefactor": 16.8}, {"step": "Mo(C6H6)2* → Mo(C6H6)* + C6H6*", "note": "Its top is the highest of several saddles.", "rev-vdW-DF2": [-1.92, 1.25, 0.1, 2.2, 3.8], "r²SCAN+rVV10": [-2.0, 1.39, -1.3, 1.1, 2.7], "optB88-vdW": [-1.98, 1.3, -0.5, 1.8, 3.4], "RPBE": [-1.5, 1.9, -6.8, -3.5, -1.1], "bonds_at_the_saddle": "Mo–C 2.33 Å", "log10_prefactor": 13.3}], "SiH3CH3*": [{"step": "SiH3CH3* → SiH2CH3* + H*", "values": "as above"}, {"step": "SiH3CH3* → SiH3CH3(g)", "rev-vdW-DF2": [1.36, 1.36, 1.5, 4.0, 5.7], "r²SCAN+rVV10": [1.48, 1.48, 0.3, 3.0, 4.9], "optB88-vdW": [1.22, 1.22, 3.0, 5.3, 6.8], "RPBE": [0.53, 0.53, 10.3, 11.3, 12.0], "log10_prefactor": 16.0}, {"step": "SiH3CH3* → SiH3* + CH3*", "rev-vdW-DF2": [0.5, 1.11, -0.1, 2.0, 3.5], "r²SCAN+rVV10": [0.61, 1.2, -1.1, 1.2, 2.8], "optB88-vdW": [0.45, 1.12, -0.2, 1.9, 3.4], "RPBE": [0.59, 1.21, -1.1, 1.2, 2.7], "bonds_at_the_saddle": "C–Si 2.30 Å", "log10_prefactor": 11.8}], "C6H6*": [{"step": "C6H6* → C6H6(g)", "values": "as above"}, {"step": "C6H6* → cyclo[CCHCHCHCHCH]* + H*", "rev-vdW-DF2": [0.12, 0.72, 6.0, 7.0, 7.6], "r²SCAN+rVV10": [0.13, 0.8, 5.1, 6.2, 7.0], "optB88-vdW": [0.31, 0.92, 3.9, 5.2, 6.2], "RPBE": [0.61, 1.22, 0.7, 2.6, 3.9], "bonds_at_the_saddle": "C–H 1.78 Å", "log10_prefactor": 13.3}]}, "the_precursor_alone": {"about": "One dose and purge of the precursor on the clean face at 400 °C, in rev-vdW-DF2's simulation.", "gases_given_off_less_taken_up_per_nm2": {"H2(g)": 4.9, "Mo(C6H6)2(g)": -1.9}, "left_on_each_nm2": {"CCHCHCCHC*": 2.1, "cyclo[CCCHCHCHCH]*": 1.7, "Si*": 0.87}, "one_of_its_routes": "3/7 MoSi2(s) + Mo(C6H6)2(g) → 2/7 Mo5Si3(s) + 2 cyclo[CCCHCHCHCH]* + 2 H2(g)", "steps": [{"step": "Mo(C6H6)2(g) → Mo(C6H6)2*", "values": "as above"}, {"step": "Mo(C6H6)2* → Mo(cyclo[CCHCHCHCHCH])(C6H6)* + H*", "values": "as above"}, {"step": "Mo(cyclo[CCHCHCHCHCH])(C6H6)* → Mo(C6H6)* + cyclo[CCHCHCHCHCH]*", "values": "as above"}, {"step": "Mo(C6H6)* → Mo(cyclo[CCHCHCHCHCH])* + H*", "values": "as above"}, {"step": "Mo(cyclo[CCHCHCHCHCH])* → Mo* + cyclo[CCHCHCHCHCH]*", "values": "as above"}, {"step": "cyclo[CCHCHCHCHCH]* → cyclo[CCCHCHCHCH]* + H*", "times": "2", "values": "as above"}, {"step": "2 H* → H2*", "times": "2", "values": "as above"}, {"step": "H2* → H2(g)", "times": "2", "values": "as above"}, {"step": "Mo* → Mo(s)", "values": "as above"}, {"step": "5/7 MoSi2(s) → 1/7 Mo5Si3(s) + Si*", "times": "3/5", "reaction_energy_eV": {"rev-vdW-DF2": 0.23, "r²SCAN+rVV10": 0.28, "optB88-vdW": 0.11, "RPBE": 0.3}}, {"step": "5/3 Mo(s) + Si* → 1/3 Mo5Si3(s)", "times": "3/5", "reaction_energy_eV": {"rev-vdW-DF2": -0.68, "r²SCAN+rVV10": -0.79, "optB88-vdW": -0.56, "RPBE": -0.77}}]}, "by_thermodynamics": {"about": "Each reactant's most favourable overall reaction by itself or with the film, whatever its rate, among the calculated solids and this network's gases, by rev-vdW-DF2's free energy at 300 °C.", "Mo(C6H6)2": {"reaction": "8/3 MoSi2(s) + Mo(C6H6)2(g) → 11/3 MoC(s) + 16/3 SiC(s) + 3 CH4(g)", "electronic energy, and free energy at 200, 300 and 400 °C with each gas at 1 bar, in eV": {"rev-vdW-DF2": [-5.93, -7.23, -7.42, -7.61], "r²SCAN+rVV10": [-6.38, -7.68, -7.87, -8.06], "optB88-vdW": [-6.71, -8.01, -8.2, -8.39], "RPBE": [-3.21, -4.51, -4.71, -4.9]}, "agreement": "The functionals agree on the sign at 300 °C, where they differ by up to 3.49 eV, or 50% of its mean size."}, "SiH3CH3": {"reaction": "SiH3CH3(g) → SiC(s) + 3 H2(g)", "electronic energy, and free energy at 200, 300 and 400 °C with each gas at 1 bar, in eV": {"rev-vdW-DF2": [-0.01, -1.2, -1.38, -1.57], "r²SCAN+rVV10": [0.08, -1.11, -1.29, -1.48], "optB88-vdW": [0.03, -1.17, -1.35, -1.53], "RPBE": [0.6, -0.59, -0.77, -0.96]}, "agreement": "The functionals agree on the sign at 300 °C, where they differ by up to 0.61 eV, or 51% of its mean size."}}, "decomposition_in_the_gas": {"method": "Single points in Gaussian bases in our DFT code, on PBE0-D3(BJ) structures, for the single steps that a search with the learned potential OrbMol-v2 found likeliest. Saddles have transition-state theory's rates, and bonds that break without one a ceiling, from rejoining at every collision. The rates are for 10 Pa of the vapour in 100 Pa of N2, and are forward ones alone, so less is lost where the products rejoin. Surfaces, chains and routes of several steps aren't counted, and can be far faster. Against 5 measured rates of silanes' and aluminium alkyls' eliminations at high pressure, the rates were off by a mean factor of 18.1 in ωB97M-V, 19.8 in PBE0-D3(BJ) and 86.0 in r²SCAN-D4. As free-energy barriers, in ωB97M-V, 8 differences between them of over 0.2 eV (0.68 on average) were 29% off, and 100% had the right sign. So ωB97M-V missed our pass mark (tenfold, with differences under 50% off and 85% right in sign). No transition metal's rate was checked, nor the slowing at low pressure. These rates aren't in the simulation.", "Mo(C6H6)2": {"fastest_at_400_°C": "Mo(C6H6)2 → Mo(C6H6) + C6H6", "doubts": ["Some of these results are doubtful; see the notes after them."], "log10 of a ceiling on the calculated channels' forward rate per second at 200, 300 and 400 °C": {"ωB97M-V": [-17.1, -10.8, -6.5], "PBE0-D3(BJ)": [-18.5, -12.0, -7.5], "r²SCAN-D4": [-19.0, -12.4, -7.8], "ωB97M(2)": [-22.4, -15.2, -10.2], "CCSD(T)": [-21.3, -14.3, -9.4]}, "notes_on_the_results": {"doubts": ["ωB97M-V's energy of Mo(C6H6)2 → Mo(C6H6) + C6H6 is 38 kJ/mol below CCSD(T)'s 370 (both electronic), so the main value is unsure."]}}, "SiH3CH3": {"fastest_at_400_°C": "SiH3CH3 → SiHCH3 + H2", "doubts": ["This molecule is one of the check's. At 915 °C and high pressure, ωB97M-V's rate for single molecules is 1.8 times too slow."], "log10 of the calculated channels' forward rate per second at 200, 300 and 400 °C": {"ωB97M-V": [-14.1, -9.2, -5.7], "PBE0-D3(BJ)": [-12.9, -8.2, -4.9], "r²SCAN-D4": [-12.6, -7.9, -4.7], "ωB97M(2)": [-15.1, -10.0, -6.4], "CCSD(T)": [-14.6, -9.5, -6.0]}}}}, "simulated_growth": {"about": "Simulated every 25 °C. Growth is the metal's atoms a nm² in the last cycle, and counts from 0.15. It's unlimited, as in chemical vapour deposition, if it's over 30 or if a dose of the precursor by itself still deposits over a quarter as much after 200 to 1,900 s of it, on the shared steps, which lack any traps or routes that this cycle's add. That deposit may then still be changing, by tenfold or more. What one reactant deposits otherwise is named at about that share, and etching is a net loss of the metal. Such rates assume an endless supply of gas. Self-limited growth needn't be saturated, since the cycle may clear the residues that stop a reactant by itself. A window is where growth is self-limited, the metal's share of the deposit is within 9 at.% of the film's, the precursor doesn't go on depositing with its residues, and no foreign solid is named. One is named only if it's favoured at the end of every dose (in unlimited growth, of the precursor's), among the elements and the incomplete set of compounds, nearly all binary, that were calculated. The face also has to hold over one atom a nm² of each of its foreign elements, even if only in whole ligands, so a solid may be favoured within a window too. Of several, the one that gains most for each of its atoms is named, though another may be more stable. All four functionals put every checked deposition from a halide, a carbonyl or RuO4 too far uphill, by about half of its enthalpy's mean size, so a lack of growth, or etching, may be false even where they agree.", "doubt": "The precursor's carbon has no sink in the model's main runs, so any that stays shuts the face, and limits the growth by assumption. A lack of deposition by the precursor alone, or a window's upper end, is therefore no sign that it's stable. In the other limit, if its carbon can also become graphite with no barrier, which may be too easy, the precursor alone first goes on depositing at 475 °C in rev-vdW-DF2. Only bare C atoms and chains become graphite, so any other fragments can jam the face, and delay that by over 100 K.", "rev-vdW-DF2": {"outcomes": {"50 to 650 °C": "no growth of MoSi2, with solid C favoured"}, "°C": [100, 150, 200, 250, 300, 350, 400], "Mo in a cycle": [0, 0, 0, 0, 0, 0, 0], "Si in a cycle": [0, 0, 0, 0, 0, 0, 0], "Mo from the precursor alone, with no sink for its carbon": [0, 0.0055, 0, 0, 0, 0, 0], "Mo from the precursor alone, if its residues can form solids, and its carbon graphite, with no barrier": [0, 0.0055, 0, 0, 0, 0, 0], "C left in broken ligands by its first dose": [18, 20, 20, 22, 23, 23, 23], "at_400_°C_where_the_cycles_give_no_growth": {"left_on_each_nm2": {"Si*": 14, "CCHCHCCHC*": 3.8, "CHCC*": 0.11}}}, "r²SCAN+rVV10": {"outcomes": {"50 °C": "no growth of MoSi2, with solid SiC favoured", "75 to 650 °C": "no growth of MoSi2, with solid C favoured"}, "°C": [100, 150, 200, 250, 300, 350, 400], "Mo in a cycle": [0, 0, 0, 0, 0, 0, 0], "Si in a cycle": [0, 0, 0.0086, 0, 0, 0, 0], "Mo from the precursor alone, with no sink for its carbon": [0, 0, 0, 0.011, 0, 0, 0], "Mo from the precursor alone, if its residues can form solids, and its carbon graphite, with no barrier": [0, 0, 0, 0.011, 0, 0, 0], "still_changing_in_the_last_cycle": "200 °C", "C left in broken ligands by its first dose": [13, 18, 20, 20, 21, 23, 23], "at_400_°C_where_the_cycles_give_no_growth": {"left_on_each_nm2": {"Si*": 14, "CCHCHCCHC*": 3.8, "CHCC*": 0.075}}}, "optB88-vdW": {"outcomes": {"50 to 650 °C": "no growth of MoSi2, with solid C favoured"}, "°C": [100, 150, 200, 250, 300, 350, 400], "Mo in a cycle": [0, 0, 0, 0, 0, 0, 0], "Si in a cycle": [0, 0, 0, 0, 0, 0, 0], "Mo from the precursor alone, with no sink for its carbon": [0, 0, 0.0072, 0, 0, 0, 0], "Mo from the precursor alone, if its residues can form solids, and its carbon graphite, with no barrier": [0, 0, 0.0072, 0, 0, 0, 0], "C left in broken ligands by its first dose": [13, 20, 20, 21, 23, 23, 23], "at_400_°C_where_the_cycles_give_no_growth": {"left_on_each_nm2": {"Si*": 14, "CCHCHCCHC*": 3.8, "CHCC*": 0.095}}}, "RPBE": {"outcomes": {"50 to 75 °C": "no growth of MoSi2, with solid SiC favoured", "100 to 650 °C": "no growth of MoSi2, with solid C favoured"}, "°C": [100, 150, 200, 250, 300, 350, 400], "Mo in a cycle": [0, 0, 0, 0, 0, 0, 0], "Si in a cycle": [0, 0, 0, 0, 0, 0, 0], "Mo from the precursor alone, with no sink for its carbon": [0, 0, 0, 0, 0, 0, 0], "Mo from the precursor alone, if its residues can form solids, and its carbon graphite, with no barrier": [0, 0, 0, 0, 0, 0, 0], "C left in broken ligands by its first dose": [0, 0, 0, 0, 0, 0, 0], "at_400_°C_where_the_cycles_give_no_growth": {"left_on_each_nm2": {"Si*": 14, "C2*": 2.8, "CCHCHCCHC*": 0.58, "C*": 0.25}, "most_limiting_step": "The face is still slowly filling with C, of which the doses remove less than they bring."}}, "rev-vdW-DF2, if every adsorbate crowds every other": {"50 to 650 °C": "no growth of MoSi2, with solid C favoured"}}, "one_simulated_cycle": {"about": "Cycle 100 of rev-vdW-DF2's simulation at 400 °C, on each nm². Only the largest amounts are given.", "doses": [{"dose": "Mo(C6H6)2", "gases_given_off_less_taken_up": {}, "left_after_its_purge": {"Si*": 14, "CCHCHCCHC*": 3.8, "CHCC*": 0.11}, "change_in_solids": {}}, {"dose": "SiH3CH3", "gases_given_off_less_taken_up": {}, "left_after_its_purge": {"Si*": 14, "CCHCHCCHC*": 3.8, "CHCC*": 0.11}, "change_in_solids": {}}]}, "simulated_window_up_to_400_°C": {"rev-vdW-DF2": "none", "r²SCAN+rVV10": "none", "optB88-vdW": "none", "RPBE": "none", "agreement": "No functional has one.", "rev-vdW-DF2, if every adsorbate crowds every other": "none"}}